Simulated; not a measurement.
{"formula": "Y4Ru2Pt", "space_group": "R-3m", "property": "orbital make-up of the electronic states", "method": {"name": "r²SCAN, with Löwdin's projections of the states", "program": "our DFT code", "known_error": "In our tests on 61 crystals, our DFT code and VASP agreed within 0.05 eV on a centre and 1 point on a share nine times in ten, but another choice of orbitals often changes a share by 10 to 60% of itself, and typically moves a centre by 0.1 eV, or by 0.3 for an early metal's d and 0.7 for a metal's p."}, "notes": ["Our DFT code projects the states on free atoms' orbitals, made orthogonal by Löwdin's method, and our own script averages over energy, so counts and shares are approximate.", "A shell's centre is the mean energy of the middle 80% of its filled states, over all its element's atoms, and its marks are the means around their 10% and 90% points. Its count includes its share of the bonds, so a formally empty shell has one too.", "Energies are from the Fermi level, and states are counted down to −12 eV, or −17 for Y 4d. A shell may have gaps between its marks, so its centre is a mean and needn't be a level. Weight in a distant band can pull a mark far out, and the centre too.", "Densities of states are of both spins, and are converged to about 5%, except beside narrow peaks and in dips. Those at the Fermi level are averaged over about 0.1 eV, so beside a steep edge they take in its tail.", "The rest of the states lies in shells that aren't named, such as most elements' outer s, or in no orbital, as between the atoms. Most metals' empty p shells aren't projected on, so their neighbours' counts and shares take in part of that weight.", "The d shell of Y is wide enough to take in part of the neighbours' states, so its weight in the filled states and at the Fermi level can be too high.", "These states are calculated without spin–orbit coupling, which would split Pt 5d."], "values": {"filled_shells": {"Y 4d": {"electrons_per_atom": 2.0, "centre_eV": -1.84, "lower_mark_eV": -3.9, "upper_mark_eV": -0.4}, "Ru 4d": {"electrons_per_atom": 7.6, "centre_eV": -1.44, "lower_mark_eV": -2.5, "upper_mark_eV": -0.8}, "Pt 5d": {"electrons_per_atom": 9.0, "centre_eV": -3.51, "lower_mark_eV": -4.0, "upper_mark_eV": -1.8}}, "states_at_the_fermi_level_per_eV_per_atom": 0.46, "mean_states_per_eV_per_atom_in_ranges_from_the_fermi_level": {"−1.5 to 0 eV": 1.5, "−0.3 to 0 eV": 0.49, "0 to 0.3 eV": 0.46, "0 to 1.5 eV": 0.5}, "shares_at_the_fermi_level_percent": {"Y 4d": 61, "Ru 4d": 15, "Pt 5d": 3, "the rest": 20}, "states_at_the_fermi_level_per_eV_per_atom_of_its_element": {"Y 4d": 0.49, "Ru 4d": 0.24, "Pt 5d": 0.11}}, "structure": {"cell": {"a": 4.815, "c": 23.501}, "sites": [["Y", "6c", 0, 0, 0.1271], ["Y", "6c", 0, 0, 0.3778], ["Ru", "6c", 0, 0, 0.2517], ["Pt", "3a", 0, 0, 0]], "relaxed_in": "r²SCAN", "starting_structure": "a calculated one from the Alexandria database"}, "ground_state": {"method": "r²SCAN", "program": "our DFT code", "energy_above_hull_meV_per_atom": 67, "magnetic_order": "none"}, "notes_on_the_results": {"notes": ["Within 1.5 eV of the Fermi level the density of states, per eV and atom and averaged over about 0.1 eV, is highest (4.04) at −1.35 eV. It stays above half of that from −1.58 to −1.07 eV, which reaches beyond those 1.5 eV. Within 1.5 eV of the Fermi level it is lowest (0.39) at +0.85 eV."]}, "run_times": {"this_property": ["Our DFT code, r²SCAN single point with density of states (7 atoms, 9×9×9 k-mesh, 16×16×16 k-mesh for the density of states): 15 s on 16 vCPUs (AMD EPYC)."]}}